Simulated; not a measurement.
{"formula": "CdIn2Po4", "space_group": "I-4", "property": "effective masses", "method": {"name": "r²SCAN+rVV10 without spin–orbit coupling or phonons, as the bare bands' conductivity masses, averaged over each edge's carriers at 300 K", "program": "The DFT code and BoltzTraP2 26.3.1", "known_error": "In our tests on two lead chalcogenides, of whose gaps spin–orbit coupling takes much, masses without it were about four times the measured ones or more."}, "notes": ["A carrier's mass is the harmonic mean over directions.", "The distance to the next band is the least at one k-point, among the states within 0.1 eV of the edge.", "Spin–orbit coupling splits a degenerate valence top, and can make the holes' density-of-states mass lighter.", "The remaining notes are on the crystal's structure and ground state.", "Nearly all the compounds of Po from which the hull is built are copies of like elements' compounds, so a missing competing phase is likelier than usual.", "Without spin–orbit coupling, the gap in r²SCAN+rVV10 of a compound of Pb, Bi or Po can be far wider than the real one, as it is in PbTe and Bi₂Te₃.", "With spin–orbit coupling a gap in r²SCAN+rVV10 is usually too narrow, so it needn't be nearer the real one than the gap without."], "caution": "Some of these results are doubtful; see the notes after them.", "structure": {"cell": {"a": 6.429, "c": 12.808}, "sites": [["Cd", "2a", 0, 0, 0], ["In", "2b", 0, 0, 0.5], ["In", "2c", 0, 0.5, 0.25], ["Po", "8g", 0.2181, 0.279, 0.6399]], "relaxed_in": "r²SCAN+rVV10", "starting_structure": "a guess, made by putting other elements into another crystal's structure, with its cell estimated from like compounds, by learned potentials and a fit to DFT's volumes"}, "values": {"electron_mass_mₑ": 0.045, "electron_masses_by_direction_mₑ": {"in the ab plane": 0.037, "along c": 0.08}, "electron_density_of_states_mass_mₑ": 0.042, "effective_density_of_conduction_states_at_300_K_per_cm3": 2.1e+17, "conduction_bottom_at": "Γ", "distance_to_the_next_conduction_band_eV": 1.1, "hole_mass_mₑ": 0.39, "hole_masses_by_direction_mₑ": {"in the ab plane": 0.36, "along c": 0.47}, "hole_density_of_states_mass_mₑ": 0.9, "effective_density_of_valence_states_at_300_K_per_cm3": 2.1e+19, "valence_top_at": "Γ", "distance_to_the_next_valence_band_eV": 0.0}, "ground_state": {"method": "r²SCAN+rVV10", "program": "dft", "energy_above_hull_meV_per_atom": 0, "magnetic_order": "none"}, "notes_on_the_results": {"notes": ["Spin–orbit coupling, which is left out, takes much of HSE06's gap, so the real masses may be far from these, and even several times lighter.", "Two bands meet at the valence top, to within 5 meV.", "With spin–orbit coupling HSE06 leaves little or no gap, so the real crystal may be a semimetal without these band edges."]}, "run_times": {"this_property": ["r²SCAN+rVV10 single point with band energies (7 atoms, 5×5×5 k-mesh, bands at 34 k-points): 78 s on 4 vCPUs (Intel Xeon).", "r²SCAN+rVV10 single point with band energies, 5 runs (7 atoms, 5×5×5 k-mesh): from 35 s (bands at 147 k-points) to 76 s (bands at 320 k-points) on 16 vCPUs (Intel Xeon), summing to 5.3 min.", "BoltzTraP2, band interpolation and Boltzmann transport (7 atoms, 4 bands, 671 irreducible k-points): 18 s on 4 vCPUs (AMD EPYC).", "Together these used 91 vCPU-minutes."]}}